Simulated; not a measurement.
{"material": "amorphous Sb₄₈Ge₁₇Te₃₅", "nominal_atomic_percent": {"Ge": 17.0, "Sb": 48.0, "Te": 35.0}, "how_its_cells_were_made": "A learned potential (a NEP) cooled 6 melts of about 100 atoms (starting temperature 1200 K) at 0.7 to 2.1 K/ps, under 0.3 GPa, and another, PET-MAD, annealed them. VASP, in r²SCAN+rVV10 without spin, then relaxed each glass's atoms and volume at 0 K. The melts were cooled under a load, which was chosen to bring six trial glasses near their measured densities. So fast a quench leaves more disorder than a real glass has, and the composition may really crystallise or unmix.", "cells": 6, "density": {"method": "The volume that VASP's r²SCAN+rVV10 gave after the learned potential's quench.", "known_error": "It was about 4% under the measured density in 32 chalcogenide glasses and films.", "g_per_cm3": 5.93}, "thermal_conductivity": {"method": "Calculated by the harmonic theory of Allen and Feldman, in r²SCAN+rVV10 without spin, by our plane-wave PAW DFT code. That relaxed each cell's atoms again at its volume, to 0.003 eV/Å, and found its force constants by perturbation theory, at 300 eV and Γ. They were interpolated to 4×4×4 wavevectors. The long-ranged forces of the Born charges are left out in every cell, where the filled and empty levels at that k-point, which may be a defect's, lie within 0.5 eV, and the levels there are smeared by 0.05 eV. A mode's diffusivity sums its couplings to the others by the heat flux, and we gave that sum's delta function a Gaussian's standard deviation of 0.29 to 0.3 meV, which is four spacings of the lower half of the modes. The modes have Bose–Einstein statistics, and the structure is frozen at every temperature. Anharmonicity, the long free paths of sound waves, any electrons' heat and a film's interfaces are left out.", "known_error": "It usually reads low, and it failed its check on changes. For about 35 chalcogenide glasses and films at room temperature, it gave a median of about 0.75 of the measured value, and 0.6 to 1.15 for eight in ten. Most bulk selenides read about 0.7, as did Ge₂Sb₂Te₅, the best-measured film, while one laboratory's films and two Te-rich glasses mostly read high. It followed the changes among bulk Ge–Ga–Se glasses, but among like tellurides it did worse than assuming none. Other temperatures are unchecked, and many such glasses soften or crystallise below 600 K.", "numerical_tests": "In tests on about ten chalcogenide cells, another k-point moved the value at 300 K by up to 4%, and the recommended 500 eV by about 1% at most. Leaving out the Born charges' forces lowered it by 2 to 6%. VASP's force constants, with our own sum, gave 7% more in one cell. Twice the atoms moved GeSe₂'s by −1 ± 3%.", "at_300_k_w_per_m_k": 0.158, "its_standard_error_over_the_cells": 0.005, "by_cell_at_300_k_w_per_m_k": {"1": 0.157, "2": 0.151, "3": 0.176, "4": 0.146, "5": 0.168, "6": 0.153}, "thermal_diffusivity_at_300_k_mm2_per_s": 0.127, "by_temperature_w_per_m_k": {"100 K": 0.149, "150 K": 0.155, "200 K": 0.157, "250 K": 0.158, "300 K": 0.158, "400 K": 0.159, "500 K": 0.159, "600 K": 0.159}, "notes_on_the_results": {"cautions": ["Cell 4: Its response to a field was very uneven, or off by over 10% by the program's estimate, so it was run again without the field."]}}, "minimum_thermal_conductivity": {"method": "Cahill and Pohl's formula, for comparison, with the speeds of sound from Voigt's averages of VASP's r²SCAN+rVV10 elastic constants. For those a learned potential proposed how the ions follow a strain.", "known_error": "It reads high. For about 35 chalcogenides, the value at 300 K was a median 1.3 times the measured one, and 1.1 to 2.1 for eight in ten. Such cells' Young's moduli average about 14% under the measured ones, so the speeds are probably a little low.", "longitudinal_and_transverse_speeds_km_per_s": [2.46, 1.34], "at_300_k_w_per_m_k": 0.28, "at_high_temperature_w_per_m_k": 0.28}, "thermodynamics": {"method": "Our harmonic sums over the same r²SCAN+rVV10 modes of our DFT code, at constant volume.", "known_error": "They weren't checked against measurements. They leave out anharmonicity, expansion, the glass transition and the configurational entropy.", "heat_capacity_j_per_g_k": {"100 K": 0.176, "150 K": 0.196, "200 K": 0.204, "250 K": 0.208, "300 K": 0.211, "400 K": 0.213, "500 K": 0.214, "600 K": 0.215}, "vibrational_entropy_at_300_k_j_per_k_and_mole_of_atoms": 47.8, "zero_point_energy_mev_per_atom": 19.0}, "vibrations": {"method": "Our sums over the same harmonic r²SCAN+rVV10 modes and Allen–Feldman diffusivities of our DFT code, with the cells pooled. A participation ratio is 1 where all atoms share a mode's energy equally.", "known_error": "They weren't checked against measurements. In four cells of various glasses, VASP's wavenumbers agreed within about 5 cm⁻¹ (root mean square). So small a cell describes the lowest band poorly, and overstates a localised mode's participation ratio.", "columns": ["per cent of the modes", "their mean diffusivity in mm²/s", "per cent of the conductivity at 300 K", "their mean participation ratio at Γ"], "by_wavenumber_per_cm": {"0 to 20": [2.6, 0.535, 11.3, 0.34], "20 to 40": [11.2, 0.3, 27.0, 0.5], "40 to 60": [16.3, 0.207, 27.0, 0.5], "60 to 80": [15.1, 0.149, 18.0, 0.47], "80 to 100": [8.7, 0.082, 5.7, 0.29], "100 to 120": [5.9, 0.045, 2.1, 0.19], "120 to 140": [9.6, 0.046, 3.4, 0.22], "140 to 160": [13.4, 0.037, 3.9, 0.23], "160 to 180": [7.9, 0.021, 1.3, 0.13], "180 to 200": [3.8, 0.006, 0.2, 0.05], "200 to 220": [3.7, 0.004, 0.1, 0.04], "220 to 240": [1.3, 0.002, 0.0, 0.03], "240 to 260": [0.4, 0.0, 0.0, 0.03], "260 to 280": [0.2, 0.0, 0.0, 0.03]}}, "notes_on_the_results": {"remarks": ["1 of the 6 melts showed Bragg peaks at first, and ended amorphous only when cooled again, faster."]}, "run_times": ["r²SCAN+rVV10 relaxation, perturbation theory and Allen–Feldman sums in our DFT code, 6 runs (100 atoms): 1,216 to 3,180 s each on 16 vCPUs (AMD EPYC).", "r²SCAN+rVV10 relaxation, perturbation theory with a field and Allen–Feldman sums in our DFT code (100 atoms): 2,194 s on 16 vCPUs (AMD EPYC)."]}